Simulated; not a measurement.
{"formula": "PuGa6", "space_group": "P4/nbm", "property": "optical response and colour of a metal", "method": {"name": "r²SCAN", "program": "dft", "known_error": "In our tests on 21 metals, its reflectance near 633 nm missed the measured one by 4 percentage points in the median, but by 19 to 28 in copper, TiN and AuAl₂, and in an earlier test by 38 in VN."}, "notes": ["The spectrum is that of independent particles, without local fields or spin–orbit coupling. The free electrons' damping isn't calculated, but taken as 0.1 eV. The transitions between bands are smeared by 0.1 eV, and their lifetimes, which would smooth peaks and dips, are left out.", "A reflectance is a flat surface's at normal incidence, and the colour is that of its mirror reflection in daylight. They and ε are means over polarisations. The film is free-standing and has that mean ε, and the sunlight is AM1.5G. The sphere is far smaller than the wavelength, and a value for a range is a mean over photon energy.", "These are the figures of the magnetic order that is given, and can change much with that order. The plasma energy and colour can be far off if the moments are false. Correlation, which makes the electrons of a narrow f band heavier, is left out, so the real plasma energies are probably lower. r²SCAN misplaces the f levels of Pu, so the transitions from or to them are unreliable.", "The lowest plasmon is taken as the first energy at which ε₁ rises through zero with an ε₂ under 2, or under 5 if that zero is sharp. The strongest peak of energy loss can lie far higher. Over 8 eV ε₁ often grazes zero, so the plasmon can be many eV wide, and another zero could have counted. Its energy hasn't been tested against measurement.", "The remaining notes are on the crystal's structure and ground state.", "A partly filled 5f shell has several states in r²SCAN, and a calculation can end in one that is up to 0.1 eV per atom above the lowest, with another gap and another ranking of the magnetic orders. In our tests, r²SCAN's volumes for metals with moments on plutonium ran from 6% too small to 10% too large.", "The ground state's moments on plutonium are the spins alone, without the orbital moments that spin–orbit coupling brings. The real moments on plutonium, and their order, may be quite different, and in many such metals they vanish.", "DFT can miss strong correlation in the 5f bands of plutonium, so the real states at the Fermi level may be quite different.", "r²SCAN can give a metal moments that are too large, or that the real one lacks, and can choose the wrong order."], "values": {"unscreened_plasma_energy_of_free_electrons_eV": 3.0, "least_unscreened_plasma_energy_over_polarisations_eV": 2.05, "polarisation_of_plasmon_and_onset": "across c", "lowest_plasmon_eV": 13.87, "interband_onset_eV": null, "reflectance_percent": {"450 nm": 62, "550 nm": 60, "633 nm": 60, "650 nm": 60}, "permittivity_at_633_nm": {"ε1": 4.5, "ε2": 30}, "interband_ε2": {"0.5 eV": 85, "0.75 eV": 51, "1 eV": 41, "1.25 eV": 34, "1.5 eV": 35, "2 eV": 30, "3 eV": 27, "5 eV": 7.4}, "colour_CIELAB": {"L*": 82, "a*": 0, "b*": -1, "C*": 1}, "sunlight_absorbed_by_an_opaque_piece_percent": 38, "daylight_through_a_10_nm_film_percent": 14, "width_of_hyperbolic_range_eV": 0.0, "absorption_of_a_small_sphere_in_water_um2_per_um3": {"400 to 700 nm": 8.9, "700 to 1350 nm": 3.2}, "mean_interband_ε2_from_800_to_2500_nm": 45}, "structure": {"origin_choice": 2, "cell": {"a": 5.944, "c": 7.66}, "sites": [["Pu", "2c", 0.75, 0.25, 0], ["Ga", "4g", 0.25, 0.25, 0.1583], ["Ga", "8m", 0.0424, 0.9576, 0.3456]], "relaxed_in": "r²SCAN", "starting_structure": "a measured one from the Crystallography Open Database"}, "ground_state": {"method": "r²SCAN", "program": "dft", "energy_above_hull_meV_per_atom": 0, "magnetic_order": "antiferromagnetic"}, "notes_on_the_results": {"notes": ["The free electrons' plasma energy is 3.00 eV (3.4 across c and 2.0 along c). The plasmon is given for light polarised across c, where the crystal conducts best. With the transitions between bands, the lowest plasmon lies at 13.87 eV, where that polarisation's ε₁ rises through zero and ε₂, with the free electrons' part, is 0.26.", "For light polarised across c, the ε₂ of the transitions between bands is already over 1 at 0.3 eV, the lowest energy that is looked at, so no onset is given. A clear window, in which it stays under 1 just above the plasmon, is looked for only where the plasmon lies under 5 eV.", "At 633 nm, by axis, ε is −3.4 + 29i across c and 20 + 32i along c. Depending on the polarisation, it reflects 62% across c and 57% along c, a contrast of 5 points.", "The absorption of a small sphere of it in water has no strong, clear peak between 0.5 and 5 eV, but rises to 53 μm² per μm³ by 5 eV. The sphere's plasmon needs ε₁ near −3.5 and a small ε₂.", "From 0.43 eV to 2.89 eV, ε₁ is negative for one polarisation and positive for another. But to count as hyperbolic it has to be larger in size than ε₂ in both, and no such range is 0.05 eV wide. Within that stretch it comes nearest at 0.64 eV, where ε is −23 + 86i across c and 16 + 22i along c."]}, "run_times": {"this_property": ["r²SCAN single point with independent-particle optics (14 atoms, 360 k-points, 103 empty bands, spin-polarised): 85 min on 16 vCPUs (AMD EPYC)."]}}